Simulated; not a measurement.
{"formula": "Mg2ZnSeS2", "space_group": "Cmc2_1", "property": "dielectric response", "method": {"name": "r²SCAN perturbation theory, at 0 K", "program": "dft", "known_error": "In our tests against measurements, in r²SCAN, electronic permittivities of main-group and closed-shell compounds were typically 4% too high (65 crystals), and static ones under 20 were 4% off (85, mostly measured at room temperature)."}, "notes": ["The indices and the reflectance, at normal incidence, hold well below the gap and above the vibrations, and the polarisability is by Clausius and Mossotti's relation. A single permittivity is a mean over directions, and the single index and the reflectance follow from the mean electronic permittivity. The principal indices are listed lowest first, and the birefringence is their spread.", "Tensors have x along a and y in the plane of a and b, and a Born tensor is that of the atom at its site's listed position, with a row for each direction of the field.", "The listed frequencies are harmonic, at Γ and transverse, with each degenerate set given once. Stability away from Γ wasn't calculated.", "The static permittivity is for a cell that keeps its shape, so it leaves out any part from a piezoelectric strain.", "The remaining notes are on the crystal's structure and ground state.", "The gap in r²SCAN is typically 20 to 30% too narrow, by our tests."], "caution": "Some of these results are doubtful; see the notes after them.", "values": {"static_permittivity": 7.22, "electronic_permittivity": 4.44, "ionic_permittivity": 2.78, "refractive_index": 2.11, "principal_refractive_indices": [2.091, 2.1, 2.132], "birefringence": 0.041, "reflectance_below_the_gap": 0.127, "electronic_polarisability_Å3_per_formula_unit": 17.4, "static_permittivity_tensor": [[7.02, 0, 0], [0, 7.05, 0], [0, 0, 7.58]], "electronic_permittivity_tensor": [[4.37, 0, 0], [0, 4.41, 0], [0, 0, 4.54]], "born_charges_e": [{"site": "Mg", "mean": 1.94, "tensor": [[1.94, 0.13, -0.06], [-0.14, 1.93, 0.05], [0.11, -0.07, 1.95]]}, {"site": "Zn", "mean": 1.97, "tensor": [[1.88, 0, 0], [0, 1.92, 0.07], [0, -0.13, 2.11]]}, {"site": "Se", "mean": -1.81, "tensor": [[-1.62, 0, 0], [0, -1.82, -0.05], [0, -0.05, -2.01]]}, {"site": "S", "mean": -2.01, "tensor": [[-2.07, 0.05, 0.06], [0.17, -1.98, -0.04], [0.06, -0.03, -2.0]]}], "infrared_active_frequencies_cm-1": [70, 100, 110, 122, 123, 152, 153, 176, 192, 201, 205, 205, 247, 257, 271, 280, 291, 305, 312, 329, 333, 335, 336, 341, 344], "permittivity_that_each_adds": [0.0, 0.0, 0.03, 0.04, 0.01, 0.0, 0.02, 0.06, 0.0, 0.22, 0.27, 0.0, 0.01, 0.04, 0.3, 0.01, 0.15, 0.03, 0.2, 0.5, 0.49, 0.0, 0.1, 0.0, 0.29], "other_optical_frequencies_cm-1": [70, 112, 142, 214, 262, 297, 333, 334], "highest_polar_longitudinal_frequency_cm-1": 402}, "structure": {"cell": {"a": 11.991, "b": 6.971, "c": 6.532}, "sites": [["Mg", "8b", 0.1706, 0.1625, 0], ["Zn", "4a", 0, 0.3251, 0.4845], ["Se", "4a", 0, 0.3421, 0.8607], ["S", "8b", 0.163, 0.1692, 0.3759]], "relaxed_in": "r²SCAN", "starting_structure": "a calculated one from the Alexandria database"}, "ground_state": {"method": "r²SCAN", "program": "dft", "energy_above_hull_meV_per_atom": 36, "magnetic_order": "none"}, "notes_on_the_results": {"notes": ["The k-mesh may be coarse for the vibrations. It wasn't refined further, since a small error in their forces would change the static permittivity by under 4%.", "Of the 2.78 that the ions add to the mean permittivity, 0.50 comes from the vibration at 329 cm⁻¹ (kinetic energy 63% Mg and 37% S), 0.49 from that at 333 cm⁻¹ (52% Mg and 47% S) and 0.30 from that at 271 cm⁻¹ (47% Mg, 33% S and 15% Zn). The lowest vibration that adds 0.1 or more is at 201 cm⁻¹ (54% Se and 43% Zn), and adds 0.22. The polar vibrations' mean frequency, weighted by what each adds and taken over inverse squares, is 275 cm⁻¹. That leaves out those under 176 cm⁻¹, which together add only 0.09.", "The lowest optical vibration's kinetic energy is 36% Se, 26% Zn, 19% S and 19% Mg, and the highest one's 54% Mg and 46% S."]}, "run_times": {"this_property": ["r²SCAN DFPT Γ-point phonons, permittivity and Born charges with their ground state (12 atoms, 36 k-points, further k-points of its own for the field's response): 39 s on 16 vCPUs (AMD EPYC)."]}}